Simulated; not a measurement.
{"formula": "Sr2NbMoO6", "space_group": "P2_1/c", "property": "refractive index and optical absorption", "method": {"name": "r²SCAN+U by independent particles, moved to HSE06's gap, without excitons, local fields, phonons or spin–orbit coupling", "program": "dft", "known_error": "We have no test on magnets, and in our tests on 54 other crystals with direct gaps over 1.2 eV, it missed the refractive index measured below the gap by 3% on average."}, "notes": ["In a magnet one shift for all transitions is crude, and those within an ion's own shell, which colour many such crystals, are missing.", "The onsets share the error of HSE06's gap. In our one test on a magnet of a 4d or 5d metal HSE06's gap was about 2 eV wider than the measured one, and in 44 magnetic insulators of 3d metals it missed by 0.7 eV on average.", "Coordinates of k are in the reciprocal axes of the conventional cell.", "The remaining notes are on the crystal's structure and ground state.", "The gap in r²SCAN+U may be too narrow, but a U on Mo or W can also open a gap in a crystal that is really a metal.", "r²SCAN+U can choose the wrong magnetic order, or give one to a crystal that really has none."], "caution": "Some of these results are doubtful; see the notes after them.", "values": {"refractive_index_at_long_wavelengths": 2.39, "electronic_permittivity": 5.73, "refractive_index_at_589_nm": 2.81, "refractive_index_at_589_nm_by_polarisation": {"along b": 2.77, "along a": 2.78, "perpendicular to the ab plane": 2.87}, "birefringence_at_long_wavelengths": 0.037, "birefringence_at_589_nm": 0.098, "abbe_number": null, "onset_of_direct_absorption_at_1_per_μm_eV": 2.4, "onset_above_band_gap_eV": 0.96, "onset_of_direct_absorption_at_10_per_μm_eV": 2.53, "direct_absorption_at_589_nm_per_μm": 0.14, "efficiency_of_an_ideal_solar_cell_0.5_μm_thick_by_direct_absorption_percent": 9.4}, "structure": {"cell": {"a": 5.701, "b": 5.706, "c": 9.868, "beta": 125.21}, "sites": [["Sr", "4e", 0.2468, 0.0238, 0.7503], ["Nb", "2a", 0, 0, 0], ["Mo", "2d", 0.5, 0, 0.5], ["O", "4e", 0.1796, 0.2255, 0.469], ["O", "4e", 0.244, 0.7117, 0.4704], ["O", "4e", 0.3009, 0.0109, 0.2428]], "relaxed_in": "r²SCAN+U (U = 2.7 eV on Mo)", "starting_structure": "a calculated one from the Alexandria database"}, "ground_state": {"method": "r²SCAN+U", "program": "dft", "energy_above_hull_meV_per_atom": 0, "magnetic_order": "antiferromagnetic"}, "notes_on_the_results": {"notes": ["Every transition is moved down by 0.21 eV, which makes the least direct gap 1.83 eV, as in HSE06. The band gap in HSE06 is 1.44 eV, and without phonons nothing is absorbed between the two.", "The transition across r²SCAN+U's least direct gap, at the zone-boundary point k = (0, 0, 0.5), is weak: its Kane energy 2|p|²/m is 0.01 eV, as a mean over polarisations. The first transition at that point whose mean Kane energy is 1 eV or more lies 0.74 eV higher.", "Direct absorption that is under 1 per μm, but can still matter in a thick piece, begins at the least direct gap of 1.83 eV.", "Some polarisation reaches 1 per μm at 2.37 eV, and at 2.47 eV all of them do, a spread of 0.10 eV. The first polarisation lies along b and the last perpendicular to the ab plane, 90° apart.", "Up to 9 eV, the mean ε₂, smoothed, has peaks of 12 at 2.7 eV, 6.8 at 5.2 eV, 4.5 at 6.5 eV and 5.9 at 8.3 eV.", "Light of 589 nm lies above the direct gap, so the index there is the real part of a complex one, which we haven't tested and which can change fast with the wavelength. The mean index rises by 1.6411 from 656 to 486 nm, for an Abbe number of 1.1, which doesn't count, since the crystal absorbs at or near those wavelengths.", "Sunlight (AM1.5G) offers 31.1 mA/cm² above the band gap of 1.44 eV, of which a film 500 nm thick on a mirror, with no reflection at its front, absorbs 9.2 by direct transitions. With only the radiative loss of a perfect absorber with that gap, a film's efficiency would be 9.4%. With so indirect a gap a real film also absorbs with a phonon's help, as silicon does, and could be far more efficient.", "HSE06 can hold up moments and open a false gap in a compound of a 4d or 5d metal that is really a metal, as many ruthenates and molybdates are.", "The remaining notes are on the crystal's structure and ground state.", "The lowest calculated mixture of competing phases rests on the fitted energy of Mo, with which that metal's compounds are usually off by 0.1 eV for each of its atoms, and seldom by over 0.3. Alloys and other metal-rich compounds of Mo are left out in r²SCAN+U, and one of them might lower the mixture."]}, "run_times": {"this_property": ["HSE06 single point with band energies (20 atoms, 36 k-points, bands at 8 k-points, spin-polarised): 80 s on 16 vCPUs (AMD EPYC).", "PBEsol+U single point (20 atoms, 12 k-points, spin-polarised): 13 s on 4 vCPUs (AMD EPYC).", "HSE06 single point (20 atoms, 36 k-points, spin-polarised): 4.0 min on 16 vCPUs (AMD EPYC).", "r²SCAN+U single point with independent-particle optics, 2 runs (20 atoms, 150 k-points, spin-polarised): 86 s (1 k-point for the optics, 69 empty bands) and 25 min (98 empty bands) on 16 vCPUs (AMD EPYC).", "Together these used 8.4 vCPU-hours."]}}